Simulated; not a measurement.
{"formula": "C13H10Ag3As2NO5", "space_group": "P-1", "property": "refractive index and optical absorption", "method": {"name": "r²SCAN+rVV10 by independent particles, moved to HSE06's gap, without excitons, local fields, phonons or spin–orbit coupling", "program": "dft", "known_error": "In our tests on 54 crystals with direct gaps over 1.2 eV, it missed the refractive index measured below the gap by 3% on average, while Abbe numbers were about a quarter too high, and absorption near the edge was often only half the measured."}, "notes": ["Local fields would lower the index and the absorption most for light polarised perpendicular to its layers. In our tests on four layered semiconductors, that index less the one within the layers was 0.2 to 0.6 too high, so a large birefringence may be half the real one, and a small one many times too small or of the wrong sign.", "The onsets share the error of HSE06's gap. In our tests on 80 compounds of Cu or Ag, HSE06 missed the measured gap by 0.35 eV on average, and was usually too narrow.", "Coordinates of k are in the reciprocal axes of the conventional cell.", "The remaining notes are on the crystal's structure and ground state.", "r²SCAN+rVV10 puts Cu's and Ag's filled d levels too high, so such a compound's gap is typically 0.6 to 1.1 eV too narrow, and can close."], "structure": {"cell": {"a": 5.743, "b": 10.853, "c": 12.7, "alpha": 86.5, "beta": 86.09, "gamma": 85.18}, "sites": [["Ag", "2i", 0.1597, 0.2707, 0.1258], ["Ag", "2i", 0.2785, 0.9876, 0.0593], ["Ag", "2i", 0.3146, 0.7172, 0.9697], ["C", "2i", 0.0464, 0.6427, 0.2734], ["C", "2i", 0.0601, 0.5599, 0.663], ["C", "2i", 0.0926, 0.5336, 0.3341], ["C", "2i", 0.1568, 0.3424, 0.7814], ["C", "2i", 0.1555, 0.881, 0.5558], ["C", "2i", 0.2184, 0.8395, 0.4558], ["C", "2i", 0.2303, 0.4431, 0.074], ["C", "2i", 0.2584, 0.5452, 0.7212], ["C", "2i", 0.3094, 0.4354, 0.7802], ["C", "2i", 0.3198, 0.8699, 0.6321], ["C", "2i", 0.3947, 0.2271, 0.489], ["C", "2i", 0.4423, 0.7841, 0.4341], ["C", "2i", 0.4539, 0.1829, 0.3893], ["As", "2i", 0.2161, 0.9252, 0.7683], ["As", "2i", 0.2501, 0.1879, 0.852], ["O", "2i", 0.0659, 0.1022, 0.2076], ["O", "2i", 0.0809, 0.139, 0.9564], ["O", "2i", 0.2141, 0.0873, 0.7489], ["O", "2i", 0.3981, 0.876, 0.862], ["O", "2i", 0.4656, 0.8154, 0.1294], ["N", "2i", 0.2494, 0.545, 0.0438], ["H", "2i", 0.0251, 0.645, 0.6156], ["H", "2i", -0.0204, 0.9211, 0.5748], ["H", "2i", 0.0923, 0.8497, 0.3954], ["H", "2i", 0.1677, 0.7145, 0.2668], ["H", "2i", 0.2487, 0.521, 0.3784], ["H", "2i", 0.2207, 0.2702, 0.5078], ["H", "2i", 0.3759, 0.6186, 0.72], ["H", "2i", 0.3278, 0.1896, 0.3288], ["H", "2i", 0.4654, 0.4226, 0.8243], ["H", "2i", 0.4911, 0.7499, 0.3567]], "relaxed_in": "r²SCAN+rVV10", "starting_structure": "a measured one from the Crystallography Open Database"}, "values": {"refractive_index_at_long_wavelengths": 1.86, "electronic_permittivity": 3.44, "refractive_index_at_589_nm": 1.9, "refractive_index_at_589_nm_by_polarisation": {"at 34° from c": 1.84, "at 26° from b": 1.9, "at 38° from a": 1.97}, "birefringence_at_long_wavelengths": 0.115, "birefringence_at_589_nm": 0.125, "abbe_number": 25, "onset_of_direct_absorption_at_1_per_μm_eV": 3.88, "onset_above_band_gap_eV": 0.34, "onset_of_direct_absorption_at_10_per_μm_eV": 4.78, "direct_absorption_at_589_nm_per_μm": 0, "efficiency_of_an_ideal_solar_cell_0.5_μm_thick_by_direct_absorption_percent": 0.2}, "ground_state": {"method": "r²SCAN+rVV10", "program": "dft", "energy_above_hull_meV_per_atom": 316, "magnetic_order": "none"}, "notes_on_the_results": {"notes": ["Every transition is moved up by 1.12 eV, which makes the least direct gap 3.53 eV, as in HSE06. That is also its band gap.", "The transition across r²SCAN+rVV10's least direct gap, at the zone-boundary point k = (0, 0.5, 0), is forbidden or nearly so: its Kane energy 2|p|²/m is under 0.01 eV. The first transition at that point whose mean Kane energy is 1 eV or more lies 1.97 eV higher.", "Direct absorption that is under 1 per μm, but can still matter in a thick piece, begins at the least direct gap of 3.53 eV.", "Some polarisation reaches 1 per μm at 3.82 eV, and at 4.12 eV all of them do, a spread of 0.30 eV. The first polarisation lies at 21° from a and the last at 20° from b, 87° apart. In between, the strongest absorption falls back to 1.7 per μm, at 4.04 eV.", "Up to 11 eV, the mean ε₂, smoothed by 0.1 eV, has a peak of 5.8 at 6.5 eV.", "The remaining notes are on the crystal's structure and ground state.", "Its volume ends 6% smaller than in the measured structure from which it began. The calculation leaves out thermal and zero-point expansion."]}, "run_times": {"this_property": ["HSE06 single point with band energies (68 atoms, 12 k-points, bands at 4 k-points): 52 s on 32 vCPUs (Intel Xeon).", "r²SCAN+rVV10 single point with independent-particle optics (68 atoms, 24 k-points, 363 bands, k·p interpolation between the k-points): 89 s on 16 vCPUs (AMD EPYC).", "r²SCAN+rVV10 single point with independent-particle optics (68 atoms, 24 k-points, 1 k-point for the optics, 91 empty bands): 75 s on 16 vCPUs (Intel Xeon).", "Together these used 71 vCPU-minutes."]}}